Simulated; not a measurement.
{"material": "amorphous SiO₂/largely crystalline HfO₂ with an oxide layer of 75% Zr and 25% Sn", "family": "dipole layers between amorphous silica and largely crystalline hafnia", "design": {"dopant": "Zr", "codopant": "Sn", "share": 25}, "added_cations_1e14_per_cm2": {"Sn": 1.81, "Zr": 5.44}, "method": "Learned potentials made this structure. NEP89 quenched the two films, and PET-MAD relaxed them, and then, with every mass set to 25 u, melted the middle of the stack at 5000 K, held it at 3200 K for 4.5 ps, cooled it to 1400 K in 9 ps and then to 100 K, and relaxed it. r²SCAN at 500 eV (PAW, Γ point, dipole correction) then relaxed it for up to 12 steps, towards 0.12 eV/Å. Atoms tagged 0 stayed where the potentials put them, and those tagged 2 moved as one body. The undoped stacks' and crystalline oxides' values were calculated beforehand in the DFT code, with the same PAW files. A threshold shift is the vacuum step of a blank, which is the same stack with a layer of HfO₂, less this stack's.", "check_against_measurements": "This method missed its check: for six elements, differences between mean shifts were 0.32 V off, where 0.25 was allowed and predicting no change gives 0.44. That supports a large change's direction, and not its size. The other quantities are unchecked. No measured shift was compared for Sn. No measured shift was compared for Zr.", "limits": "There is no silicon channel, gate metal or fixed charge, and the layer was put at the interface by hand. The potentials have no explicit long-range electrostatics. PET-MAD's energies favour large dipoles more than r²SCAN's do, so it probably exaggerates differences between layers. The slab's free faces can set its gap. The melt's height is fixed by an assumed volume for each oxide, which the added thickness mostly repeats.", "note": "This is one small glass. Its step scatters from glass to glass by 0.6 to 1.2 V, depending on the layer, so only the mean of many is a prediction. A state's shares are as the DFT code divides it among the atoms, and another division would give other shares.", "zero_of_the_shifts": "The blank only adds HfO₂ to HfO₂, which should shift nothing, yet its vacuum step lies 0.26 ± 0.05 V from that of the stack with no layer, for an unknown cause. So the zero of these shifts is unsure by about that much, and those from the blank were mostly more negative than the measured ones. This layer's mean shift is negative from the blank and positive from the stack with no layer, so the calculation doesn't show which way it moves a threshold.", "threshold_shift_of_all_cells_V": {"mean": -0.15, "standard_error": 0.069, "cells": 124, "mean_from_the_stack_with_no_layer": 0.107}, "r2SCAN": {"vacuum_step_hafnia_less_silica_eV": -1.705, "slab_gap_eV": 3.204, "highest_filled_state_shares": {"O": 0.95, "Si": 0.0, "Hf": 0.01, "Zr": 0.03, "Sn": 0.01}, "lowest_empty_state_shares": {"O": 0.53, "Si": 0.03, "Hf": 0.03, "Zr": 0.06, "Sn": 0.34}, "threshold_shift_V": 0.288, "largest_force_left_eV_per_angstrom": 0.105, "dopants": {"Sn": {"effective_coordination_number": 5.25, "oxygen_bond_angstrom": 2.068, "share_of_its_oxygens_on_Si": 0.36, "share_of_its_oxygens_on_Hf": 0.45}, "Zr": {"effective_coordination_number": 4.59, "oxygen_bond_angstrom": 2.039, "share_of_its_oxygens_on_Si": 0.38, "share_of_its_oxygens_on_Hf": 0.38}}, "Si_O_Si_bridges": 41, "oxygens_on_one_Si": 14, "O_O_bonds": 0}, "structure_from_the_learned_potentials": {"cell_angstrom": [10.5, 10.5, 29.0], "elements": "O O O O O O Si O O O O O Si Si O O Si O O Si O O Si Si O O O Si O Si Si O O O O O Si O O O Si O O Si Si Si O Si Si Si Si Si O O Si Si O O O O O Si O O Si O O O O O O O Hf O Hf Hf O Hf Hf Hf O Hf O O O O O O O Hf Hf O Hf Hf O O O O Hf O O O Hf O O O O Hf O O O O O Hf O O O Hf Hf Hf O Hf O O O Hf Hf O O O O O O O O O O Hf Hf O O O Hf O O O Zr O Zr Zr Zr O O O O O O O O Zr O O Sn Sn O O O Zr", "tags": "110111010000111101000011111101010110011010100010111110011111100110000001211121212222122121212111212211212112111221112111122221221122122221211122111111111111111111111111", "positions_angstrom": [[1.461, 1.981, 12.858], [5.821, 1.945, 12.841], [5.738, 10.232, 6.201], [5.462, 7.918, 13.58], [2.178, 3.763, 14.618], [4.727, 1.388, 10.369], [6.43, 6.566, 7.429], [1.017, 5.704, 11.782], [1.25, 0.537, 7.314], [0.655, 1.933, 5.194], [3.642, 8.702, 6.639], [6.142, 5.999, 8.951], [7.849, 3.644, 15.75], [4.988, 6.619, 9.928], [10.073, 1.234, 8.953], [5.428, 10.038, 12.088], [0.728, 7.141, 7.83], [2.289, 1.95, 9.29], [9.621, 7.134, 5.284], [8.644, 1.46, 8.169], [10.139, 5.967, 7.588], [3.02, 0.403, 5.521], [4.139, 4.989, 12.342], [10.382, 2.43, 12.836], [7.676, 8.679, 12.137], [9.65, 2.313, 11.396], [9.697, 7.428, 11.045], [2.761, 2.689, 13.58], [0.461, 9.756, 5.089], [6.01, 8.548, 12.226], [0.999, 1.764, 8.351], [4.231, 5.486, 10.802], [2.16, 6.698, 7.178], [1.068, 7.186, 9.391], [7.456, 3.692, 11.541], [4.944, 6.432, 6.715], [1.363, 0.512, 5.698], [7.992, 2.582, 9.171], [9.483, 7.866, 13.651], [7.773, 0.113, 7.942], [3.432, 0.808, 9.567], [8.379, 9.39, 5.772], [7.74, 4.233, 14.249], [7.14, 9.61, 6.829], [4.124, 10.233, 6.579], [3.674, 7.267, 7.35], [7.345, 1.048, 11.057], [10.28, 2.947, 6.179], [0.796, 7.06, 10.967], [8.713, 7.39, 12.295], [1.784, 9.733, 11.894], [8.154, 2.448, 10.787], [0.029, 6.912, 18.138], [0.056, 8.493, 7.235], [9.87, 8.713, 5.782], [5.789, 1.013, 11.529], [0.197, 10.165, 11.989], [1.768, 8.128, 11.694], [3.278, 5.951, 13.358], [7.896, 6.05, 12.42], [10.261, 3.917, 13.398], [9.252, 5.818, 6.232], [8.962, 2.128, 6.717], [5.639, 7.686, 10.93], [7.192, 4.658, 12.811], [9.746, 4.379, 5.588], [3.961, 7.389, 8.945], [6.796, 8.162, 7.493], [7.65, 5.815, 6.637], [4.055, 0.388, 8.072], [0.745, 3.134, 7.494], [2.637, 10.289, 10.576], [5.131, 6.651, 22.381], [8.464, 4.159, 19.674], [5.043, 0.327, 18.452], [8.724, 5.687, 18.34], [5.13, 2.767, 23.855], [6.822, 8.109, 19.781], [3.38, 4.063, 23.485], [10.152, 1.19, 16.035], [1.631, 2.767, 23.857], [6.882, 9.314, 23.482], [10.381, 0.284, 22.096], [6.88, 2.813, 21.9], [8.662, 7.705, 16.453], [5.133, 8.019, 23.852], [5.13, 10.459, 23.907], [3.438, 1.632, 18.333], [3.378, 2.812, 21.9], [10.374, 3.03, 19.74], [3.38, 9.313, 23.482], [5.155, 9.459, 19.945], [6.878, 4.063, 23.484], [1.65, 5.541, 18.685], [1.582, 1.674, 20.159], [10.291, 1.529, 18.23], [3.38, 0.285, 22.093], [10.479, 4.425, 18.239], [8.628, 6.649, 22.382], [10.384, 8.064, 21.896], [8.67, 9.36, 19.899], [8.676, 1.683, 20.264], [10.381, 9.311, 23.483], [1.626, 4.158, 20.151], [3.382, 5.536, 22.095], [6.822, 9.494, 18.107], [3.337, 9.644, 18.185], [1.63, 6.649, 22.38], [6.626, 2.55, 15.785], [3.719, 1.631, 14.387], [9.272, 2.938, 16.007], [8.631, 8.018, 23.853], [8.63, 10.46, 23.912], [6.837, 2.945, 19.842], [1.637, 9.436, 20.076], [2.766, 8.306, 15.556], [10.381, 2.811, 21.902], [8.506, 0.375, 18.63], [10.448, 8.273, 19.748], [3.434, 3.066, 19.723], [3.205, 4.394, 18.189], [5.132, 1.4, 22.382], [3.382, 8.062, 21.898], [1.63, 5.209, 23.908], [5.13, 5.209, 23.909], [3.41, 8.278, 19.78], [1.63, 1.399, 22.384], [8.632, 2.768, 23.857], [1.604, 6.892, 20.245], [5.094, 1.686, 20.262], [8.627, 5.209, 23.911], [6.879, 5.535, 22.095], [6.845, 6.61, 18.452], [6.884, 8.064, 21.897], [1.63, 8.018, 23.851], [6.883, 0.287, 22.094], [1.631, 10.458, 23.91], [1.708, 0.355, 18.556], [10.379, 4.063, 23.486], [4.916, 0.048, 16.11], [5.072, 6.959, 20.252], [8.741, 6.873, 20.16], [8.632, 1.4, 22.385], [10.378, 5.535, 22.097], [8.581, 0.154, 16.632], [6.833, 1.54, 18.403], [0.085, 8.024, 16.198], [0.757, 6.357, 15.382], [2.906, 10.264, 15.245], [5.829, 1.221, 14.675], [1.182, 5.278, 13.778], [5.345, 4.155, 19.369], [3.507, 3.5, 12.378], [2.547, 10.002, 13.305], [5.616, 7.751, 16.282], [0.068, 9.774, 15.09], [3.282, 6.916, 18.263], [7.637, 4.724, 16.926], [0.214, 9.43, 17.956], [4.942, 5.736, 17.942], [9.593, 1.384, 13.89], [4.544, 5.432, 16.075], [7.145, 8.957, 16.157], [9.337, 9.894, 13.442], [7.346, 10.102, 14.446], [1.647, 0.819, 16.43], [5.621, 4.966, 12.978], [4.251, 7.047, 14.964]]}, "structure_after_r2SCAN": {"cell_angstrom": [10.5, 10.5, 29.0], "elements": "O O O O O O Si O O O O O Si Si O O Si O O Si O O Si Si O O O Si O Si Si O O O O O Si O O O Si O O Si Si Si O Si Si Si Si Si O O Si Si O O O O O Si O O Si O O O O O O O Hf O Hf Hf O Hf Hf Hf O Hf O O O O O O O Hf Hf O Hf Hf O O O O Hf O O O Hf O O O O Hf O O O O O Hf O O O Hf Hf Hf O Hf O O O Hf Hf O O O O O O O O O O Hf Hf O O O Hf O O O Zr O Zr Zr Zr O O O O O O O O Zr O O Sn Sn O O O Zr", "tags": "110111010000111101000011111101010110011010100010111110011111100110000001211121212222122121212111212211212112111221112111122221221122122221211122111111111111111111111111", "positions_angstrom": [[1.417, 2.063, 12.879], [5.754, 2.058, 12.744], [5.738, 10.232, 6.201], [5.549, 8.018, 13.523], [2.13, 3.884, 14.616], [4.744, 1.483, 10.29], [6.43, 6.566, 7.429], [0.978, 5.792, 11.743], [1.25, 0.537, 7.314], [0.655, 1.933, 5.194], [3.642, 8.702, 6.639], [6.142, 5.999, 8.951], [7.872, 3.834, 15.58], [4.995, 6.635, 9.915], [10.07, 1.238, 8.954], [5.396, 10.116, 11.965], [0.728, 7.141, 7.83], [2.289, 1.977, 9.277], [9.621, 7.134, 5.284], [8.644, 1.46, 8.169], [10.139, 5.967, 7.588], [3.02, 0.403, 5.521], [4.106, 5.041, 12.318], [10.352, 2.542, 12.77], [7.682, 8.826, 11.988], [9.662, 2.46, 11.308], [9.7, 7.54, 10.944], [2.707, 2.783, 13.603], [0.461, 9.756, 5.089], [6.02, 8.649, 12.139], [0.999, 1.764, 8.351], [4.226, 5.51, 10.78], [2.16, 6.698, 7.178], [1.112, 7.24, 9.375], [7.42, 3.792, 11.454], [4.944, 6.432, 6.715], [1.363, 0.512, 5.698], [7.97, 2.605, 9.123], [9.412, 7.959, 13.543], [7.773, 0.113, 7.942], [3.441, 0.851, 9.546], [8.379, 9.39, 5.772], [7.81, 4.47, 14.1], [7.14, 9.61, 6.829], [4.124, 10.233, 6.579], [3.674, 7.267, 7.35], [7.371, 1.137, 11.074], [10.28, 2.947, 6.179], [0.793, 7.156, 10.939], [8.684, 7.5, 12.162], [1.767, 9.825, 11.88], [8.149, 2.544, 10.736], [-0.112, 7.078, 17.992], [0.056, 8.493, 7.235], [9.87, 8.713, 5.782], [5.785, 1.097, 11.457], [0.183, 10.269, 11.939], [1.741, 8.216, 11.706], [3.242, 6.03, 13.294], [7.783, 6.207, 12.198], [10.266, 4.029, 13.331], [9.252, 5.818, 6.232], [8.962, 2.128, 6.717], [5.631, 7.734, 10.889], [7.163, 4.806, 12.683], [9.746, 4.379, 5.588], [3.961, 7.389, 8.945], [6.796, 8.162, 7.493], [7.65, 5.815, 6.637], [4.055, 0.388, 8.072], [0.745, 3.134, 7.494], [2.66, 10.346, 10.577], [5.005, 6.773, 22.23], [8.344, 4.266, 19.527], [4.95, 0.459, 18.351], [8.621, 5.812, 18.223], [5.004, 2.889, 23.703], [6.706, 8.225, 19.643], [3.255, 4.185, 23.333], [10.039, 1.298, 15.907], [1.505, 2.889, 23.706], [6.756, 9.436, 23.331], [10.255, 0.406, 21.945], [6.755, 2.935, 21.749], [8.445, 7.893, 16.292], [5.008, 8.141, 23.701], [5.005, 10.581, 23.755], [3.324, 1.758, 18.187], [3.253, 2.934, 21.748], [10.257, 3.164, 19.589], [3.255, 9.435, 23.331], [5.015, 9.566, 19.801], [6.753, 4.185, 23.333], [1.527, 5.675, 18.53], [1.463, 1.794, 20.012], [10.191, 1.697, 18.066], [3.255, 0.407, 21.941], [10.36, 4.569, 18.107], [8.503, 6.771, 22.231], [10.258, 8.185, 21.744], [8.53, 9.484, 19.837], [8.569, 1.789, 20.11], [10.255, 9.433, 23.332], [1.504, 4.282, 19.999], [3.256, 5.658, 21.944], [6.756, 9.61, 18.027], [3.218, 9.78, 17.986], [1.505, 6.771, 22.229], [6.623, 2.778, 15.613], [3.69, 1.742, 14.405], [9.272, 3.095, 15.842], [8.506, 8.14, 23.702], [8.505, 10.582, 23.76], [6.73, 3.043, 19.692], [1.515, 9.555, 19.892], [2.795, 8.368, 15.366], [10.256, 2.933, 21.751], [8.441, 0.459, 18.503], [10.3, 8.407, 19.624], [3.312, 3.191, 19.572], [3.095, 4.535, 18.074], [5.006, 1.522, 22.23], [3.256, 8.184, 21.746], [1.505, 5.331, 23.756], [5.005, 5.331, 23.758], [3.275, 8.402, 19.61], [1.505, 1.521, 22.233], [8.506, 2.89, 23.706], [1.472, 7.015, 20.096], [4.978, 1.796, 20.115], [8.501, 5.331, 23.759], [6.754, 5.657, 21.943], [6.742, 6.692, 18.365], [6.759, 8.186, 21.745], [1.505, 8.139, 23.7], [6.758, 0.409, 21.943], [1.506, 10.58, 23.758], [1.58, 0.486, 18.41], [10.254, 4.185, 23.335], [5.016, 0.131, 16.039], [4.925, 7.066, 20.082], [8.631, 6.996, 20.036], [8.507, 1.522, 22.234], [10.253, 5.657, 21.945], [8.38, 0.372, 16.471], [6.732, 1.649, 18.26], [-0.158, 8.128, 16.05], [0.613, 6.47, 15.331], [2.93, 10.325, 15.221], [5.816, 1.408, 14.579], [1.147, 5.403, 13.741], [5.236, 4.256, 19.237], [3.459, 3.565, 12.386], [2.528, 10.131, 13.284], [5.519, 7.884, 16.254], [-0.131, 9.884, 14.985], [3.138, 7.056, 18.099], [7.648, 4.916, 16.74], [-0.089, 9.645, 17.88], [4.824, 5.87, 17.867], [9.483, 1.504, 13.758], [4.527, 5.514, 15.991], [6.948, 9.197, 16.022], [9.233, 10.011, 13.297], [7.253, 10.25, 14.26], [1.542, 0.84, 16.29], [5.591, 5.039, 12.958], [4.29, 7.117, 14.857]]}, "run_times": ["melt and quench of 2 cells with the learned potential PET-MAD, 64 runs (168 atoms): 4,384 to 7,392 s each on 4 vCPUs (AMD EPYC).", "r²SCAN relaxation, 128 runs (168 atoms): 112 to 1,447 s each on 16 vCPUs (AMD EPYC, Intel Xeon).", "HSE06 single point, 4 runs (168 atoms): 461 to 690 s each on 16 vCPUs (AMD EPYC, Intel Xeon)."]}